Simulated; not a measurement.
{"formula": "Sc6Co5Zn", "space_group": "Immm", "property": "plasma frequency and Fermi velocity", "method": {"name": "r²SCAN", "program": "The DFT code and BoltzTraP2 26.3.1", "known_error": "In our tests on 28 metals, its plasma frequencies missed the measured ones by 13% in the median and were mostly too high, most of all in the magnets Fe and FeSn, at 1.7 and 2.6 times the measured."}, "notes": ["BoltzTraP2 interpolated the bands from 3306 irreducible k-points. The sums over the Fermi surface are at 300 K, without spin–orbit coupling. The plasma frequency is Drude's, unscreened. All electrons are taken to have one mean free path λ, which isn't calculated. Correlations that make electrons heavier are left out.", "These are the figures of the magnetic order that is given, and can change much with that order.", "The remaining notes are on the crystal's structure and ground state.", "r²SCAN puts the magnetic metals Cr, Fe and Co too low in energy beside many of their compounds, so one that has been made can seem unstable, most of all where that element is among its competing phases.", "r²SCAN can give a metal moments that are too large, or that the real one lacks, and can choose the wrong order."], "structure": {"cell": {"a": 4.503, "b": 6.409, "c": 13.467}, "sites": [["Sc", "4g", 0, 0.2354, 0], ["Sc", "8l", 0, 0.2573, 0.3285], ["Co", "2b", 0, 0.5, 0.5], ["Co", "4i", 0, 0, 0.1664], ["Co", "4j", 0.5, 0, 0.3361], ["Zn", "2c", 0.5, 0.5, 0]], "relaxed_in": "r²SCAN", "starting_structure": "a calculated one from the Alexandria database"}, "values": {"plasma_frequency_eV": 4.07, "rms_fermi_velocity_1e5_m_per_s": 4.7, "resistivity_times_mean_free_path_1e-16_ohm_m2": 15.4, "lowest_plasma_frequency_eV": 3.81, "highest_plasma_frequency_eV": 4.26, "resistivity_times_mean_free_path_along_best_axis_1e-16_ohm_m2": 13.4, "resistivity_times_mean_free_path_along_worst_axis_1e-16_ohm_m2": 18.5, "spin_polarisation_of_current_percent": 76}, "ground_state": {"method": "r²SCAN", "program": "dft", "energy_above_hull_meV_per_atom": 17, "magnetic_order": "ferromagnetic"}, "notes_on_the_results": {"notes": ["The plasma frequency is 4.26 eV along b, 4.13 along a and 3.81 along c, with a root mean square of 4.07.", "The resistivity times λ is 13.4 × 10⁻¹⁶ Ω m² along b, 15.0 along a and 18.5 along c, with a harmonic mean of 15.4.", "The mean plasma frequency is 3.82 eV for the majority spin and 1.42 eV for the minority spin, which add in squares. In these sums the two spins have 0.29 and 0.17 states per eV and atom, with root-mean-square velocities of 5.54 and 2.69 × 10⁵ m/s. With one relaxation time, the current's spin polarisation is 76%, in favour of the majority spin."]}, "run_times": {"this_property": ["r²SCAN single point with band energies, 17 runs (12 atoms, 576 k-points, spin-polarised): from 34 s (bands at 77 k-points) to 67 s (bands at 320 k-points) on 16 vCPUs (AMD EPYC), summing to 15 min.", "BoltzTraP2, band interpolation and Boltzmann transport, 4 runs (12 atoms, 13 bands): from 11 s (77 irreducible k-points) to 27 s (1,178 irreducible k-points) on 4 vCPUs (AMD EPYC), summing to 71 s.", "BoltzTraP2, band interpolation and Boltzmann transport (12 atoms, 13 bands, 3,306 irreducible k-points): 37 s on 32 vCPUs (AMD EPYC).", "Together these used 4.5 vCPU-hours."]}}